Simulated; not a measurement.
{"formula": "CoIn2", "space_group": "P-1", "property": "electric field gradients and quadrupole couplings", "method": {"name": "r²SCAN", "program": "dft", "known_error": "These runs use the DFT code's usual PAW data, as the ground state did."}, "notes": ["The gradients are for atoms at rest. Vzz is the tensor's principal value of largest size. A coupling is the size of eQVzz/h, for the isotope's tabulated quadrupole moment Q (Stone, IAEA, INDC(NDS)-0833, 2021). A site's number counts its element's sites in the structure's order.", "Spin–orbit coupling is left out, which can move the gradients at and beside In. In our tests it moved some heavy elements' by next to nothing, and Bi's in Bi₂Se₃ by over half.", "The gradients are those of the magnetic state, whose order, uneven filling of the orbitals or slight distortion can give a site a gradient or an asymmetry that the structure's symmetry forbids. Where it makes a site's atoms differ, the largest is given. An NQR line leaves out the hyperfine field of that order, which would split it.", "The remaining notes are on the crystal's structure and ground state.", "r²SCAN puts the magnetic metals Cr, Fe and Co too low in energy beside many of their compounds, so one that has been made can seem unstable, most of all where that element is among its competing phases.", "r²SCAN can give a metal moments that are too large, or that the real one lacks, and can choose the wrong order."], "caution": "Some of these results are doubtful; see the notes after them.", "structure": {"cell": {"a": 5.322, "b": 9.301, "c": 9.375, "alpha": 75.49, "beta": 89.86, "gamma": 82.07}, "sites": [["Co", "2i", 0.0168, 0.0061, 0.2495], ["Co", "2i", 0.1108, 0.495, 0.3907], ["Co", "2i", 0.3887, 0.5058, 0.109], ["Co", "2i", 0.4798, 0.996, 0.2507], ["In", "2i", 0.1308, 0.4228, 0.8909], ["In", "2i", 0.1869, 0.2435, 0.6079], ["In", "2i", 0.1949, 0.2583, 0.2707], ["In", "2i", 0.2306, 0.0803, 0.9761], ["In", "2i", 0.2688, 0.92, 0.5238], ["In", "2i", 0.3026, 0.7432, 0.2298], ["In", "2i", 0.3161, 0.7565, 0.8917], ["In", "2i", 0.3697, 0.5745, 0.6104]], "relaxed_in": "r²SCAN", "starting_structure": "a measured one from the Crystallography Open Database"}, "values": {"sites": {"Co1": {"Vzz_1e21_V_per_m2": 3.05, "asymmetry": 0.49, "isotope": "59Co", "quadrupole_coupling_size_MHz": 31.0, "highest_NQR_line_MHz": 6.48}, "Co2": {"Vzz_1e21_V_per_m2": 4.24, "asymmetry": 0.15, "isotope": "59Co", "quadrupole_coupling_size_MHz": 43.1, "highest_NQR_line_MHz": 9.21}, "Co3": {"Vzz_1e21_V_per_m2": 4.76, "asymmetry": 0.24, "isotope": "59Co", "quadrupole_coupling_size_MHz": 48.3, "highest_NQR_line_MHz": 10.3}, "Co4": {"Vzz_1e21_V_per_m2": 3.41, "asymmetry": 0.41, "isotope": "59Co", "quadrupole_coupling_size_MHz": 34.6, "highest_NQR_line_MHz": 7.29}, "In1": {"Vzz_1e21_V_per_m2": -13.0, "asymmetry": 0.44, "Vzz_axis": "at 29° to its shortest bond (to Co)", "isotope": "115In", "quadrupole_coupling_size_MHz": 242, "highest_NQR_line_MHz": 39.7}, "In2": {"Vzz_1e21_V_per_m2": -20.1, "asymmetry": 0.56, "Vzz_axis": "at 18° to its shortest bond (to Co)", "isotope": "115In", "quadrupole_coupling_size_MHz": 375, "highest_NQR_line_MHz": 61.0}, "In3": {"Vzz_1e21_V_per_m2": -19.8, "asymmetry": 0.58, "Vzz_axis": "at 21° to its shortest bond (to Co)", "isotope": "115In", "quadrupole_coupling_size_MHz": 369, "highest_NQR_line_MHz": 59.8}, "In4": {"Vzz_1e21_V_per_m2": -10.3, "asymmetry": 0.5, "Vzz_axis": "along c", "isotope": "115In", "quadrupole_coupling_size_MHz": 192, "highest_NQR_line_MHz": 31.3}, "In5": {"Vzz_1e21_V_per_m2": -12.7, "asymmetry": 0.55, "Vzz_axis": "along c", "isotope": "115In", "quadrupole_coupling_size_MHz": 237, "highest_NQR_line_MHz": 38.5}, "In6": {"Vzz_1e21_V_per_m2": -19.4, "asymmetry": 0.58, "Vzz_axis": "along b", "isotope": "115In", "quadrupole_coupling_size_MHz": 362, "highest_NQR_line_MHz": 58.6}, "In7": {"Vzz_1e21_V_per_m2": -20.2, "asymmetry": 0.53, "Vzz_axis": "at 20° to its shortest bond (to Co)", "isotope": "115In", "quadrupole_coupling_size_MHz": 378, "highest_NQR_line_MHz": 61.5}, "In8": {"Vzz_1e21_V_per_m2": -13.7, "asymmetry": 0.58, "Vzz_axis": "at 28° to its shortest bond (to Co)", "isotope": "115In", "quadrupole_coupling_size_MHz": 255, "highest_NQR_line_MHz": 41.3}}}, "ground_state": {"method": "r²SCAN", "program": "dft", "energy_above_hull_meV_per_atom": 54, "magnetic_order": "ferrimagnetic", "kind_of_order_is_decided_in_this_method": false}, "notes_on_the_results": {"notes": ["By Löwdin's projections in the DFT code, In2's p orbital along the axis of Vzz holds 0.88 electrons, and the two across it 0.61 each on average; In3's p orbital along the axis of Vzz holds 0.87 electrons, and the two across it 0.60 each on average; In7's p orbital along the axis of Vzz holds 0.87 electrons, and the two across it 0.60 each on average. These counts move charge from anions to cations, so they compare only between sites with like neighbours, and to about 0.03 electron. In our tests such counts followed large changes of a gradient, but not always those of about 10%.", "At Co1, Co2, Co3 and Co4, a coarser mesh of k-points may change the gradient by up to a quarter, or by 0.04 × 10²¹ V/m² where it is small.", "The remaining notes are on the crystal's structure and ground state.", "The crystal's relaxation began in space group Fddd with 12 atoms in the primitive cell, and didn't keep that symmetry.", "The magnetic order is undecided, since the lowest states are too close to rank with confidence."]}, "run_times": {"this_property": ["r²SCAN single point with electric field gradients (24 atoms, 480 k-points, spin-polarised): 10 min on 60 vCPUs (Intel Xeon).", "r²SCAN single point with electric field gradients on a coarser k-mesh as a check (24 atoms, 240 k-points, spin-polarised): 4.7 min on 16 vCPUs (Intel Xeon).", "r²SCAN single point (24 atoms, 240 k-points, spin-polarised): 32 min on 32 vCPUs (Intel Xeon).", "Together these used 28 vCPU-hours."]}}